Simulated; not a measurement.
{"formula": "Rb2ZrMo3O12", "space_group": "C2/c", "property": "spin–orbit splittings at the band edges", "method": {"name": "r²SCAN with spin–orbit coupling", "program": "dft", "known_error": "In our tests on 11 semiconductors with no atom heavier than tellurium, r²SCAN's split-off energies were typically 5% under the measured ones (in Carrier and Wei, arXiv:cond-mat/0403409), while its gaps are usually too narrow, and its spin splittings have had only one test against measurement (Sakano et al., arXiv:1205.3005)."}, "notes": ["The bands, and so the gap, were made self-consistent with spin–orbit coupling, with no atom moved.", "The crystal has an inversion, which with time reversal keeps every level twofold, so no band's spins are split.", "Coordinates of k are in the reciprocal axes of the conventional cell.", "The remaining notes are on the crystal's structure and ground state.", "In a wide-gap oxide of Ti, V, Nb, Ta, Mo or W, the gap in r²SCAN is typically 0 to 15% below the measured edge of absorption, by our tests."], "structure": {"cell": {"a": 18.729, "b": 6.856, "c": 10.695, "beta": 105.46}, "sites": [["Rb", "8f", 0.166, 0.4519, 0.0571], ["Zr", "4a", 0, 0, 0], ["Mo", "4e", 0, 0.6083, 0.25], ["Mo", "8f", 0.1368, 0.1038, 0.3271], ["O", "8f", 0.0202, 0.2435, 0.8955], ["O", "8f", 0.0759, 0.4639, 0.2538], ["O", "8f", 0.078, 0.1592, 0.4342], ["O", "8f", 0.0858, 0.0824, 0.1568], ["O", "8f", 0.1754, 0.1215, 0.8746], ["O", "8f", 0.211, 0.2607, 0.3475]], "relaxed_in": "r²SCAN", "starting_structure": "a calculated one from the Materials Cloud three-dimensional crystals database, as copied in the data set Massive Atomic Diversity"}, "values": {"r²SCAN_gap_without_the_coupling_eV": 4.02, "r²SCAN_gap_with_the_coupling_eV": 4.01, "valence_top_at": "zone-boundary point k = (1, 0, 0)", "conduction_bottom_at": "Γ", "valence_spin_splitting_meV": 0, "valence_spin_splitting_coefficient_α_eV_Å": 0, "conduction_spin_splitting_meV": 0, "conduction_spin_splitting_coefficient_α_eV_Å": 0}, "ground_state": {"method": "r²SCAN", "program": "dft", "energy_above_hull_meV_per_atom": 4, "magnetic_order": "none"}, "notes_on_the_results": {"notes": ["Without the coupling, neither edge is a threefold level that lies clear of the other bands, so no split-off energy is given."]}, "run_times": {"this_property": ["r²SCAN+SOC single point with band energies (36 atoms, 16 k-points, with a search for the band edges over many further k-points): 34 s on 16 vCPUs (AMD EPYC)."]}}